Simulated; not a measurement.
{"formula": "Y2ZrPd5Al2", "space_group": "P4/mbm", "property": "orbital make-up of the electronic states", "method": {"name": "r²SCAN, with Löwdin's projections of the states", "program": "our DFT code", "known_error": "In our tests on 61 crystals, our DFT code and VASP agreed within 0.05 eV on a centre and 1 point on a share nine times in ten, but another choice of orbitals often changes a share by 10 to 60% of itself, and typically moves a centre by 0.1 eV, or by 0.3 for an early metal's d and 0.7 for a metal's p."}, "notes": ["Our DFT code projects the states on free atoms' orbitals, made orthogonal by Löwdin's method, and our own script averages over energy, so counts and shares are approximate.", "A shell's centre is the mean energy of the middle 80% of its filled states, over all its element's atoms, and its marks are the means around their 10% and 90% points. Its count includes its share of the bonds, so a formally empty shell has one too.", "Energies are from the Fermi level, and states are counted down to −12 eV, or −17 for Y 4d, Zr 4d and Al 3p. A shell may have gaps between its marks, so its centre is a mean and needn't be a level. Weight in a distant band can pull a mark far out, and the centre too.", "Densities of states are of both spins, and are converged to about 5%, except beside narrow peaks and in dips. Those at the Fermi level are averaged over about 0.1 eV, so beside a steep edge they take in its tail.", "The rest of the states lies in shells that aren't named, such as most elements' outer s, or in no orbital, as between the atoms. Most metals' empty p shells aren't projected on, so their neighbours' counts and shares take in part of that weight.", "The d shell of Y is wide enough to take in part of the neighbours' states, so its weight in the filled states and at the Fermi level can be too high."], "values": {"filled_shells": {"Y 4d": {"electrons_per_atom": 1.9, "centre_eV": -2.59, "lower_mark_eV": -5.5, "upper_mark_eV": -0.3}, "Zr 4d": {"electrons_per_atom": 2.8, "centre_eV": -2.46, "lower_mark_eV": -4.7, "upper_mark_eV": -0.3}, "Pd 4d": {"electrons_per_atom": 9.3, "centre_eV": -3.62, "lower_mark_eV": -4.9, "upper_mark_eV": -2.3}, "Al 3p": {"electrons_per_atom": 2.2, "centre_eV": -3.3, "lower_mark_eV": -5.7, "upper_mark_eV": -0.4}}, "states_at_the_fermi_level_per_eV_per_atom": 0.59, "mean_states_per_eV_per_atom_in_ranges_from_the_fermi_level": {"−1.5 to 0 eV": 0.48, "−0.3 to 0 eV": 0.57, "0 to 0.3 eV": 0.58, "0 to 1.5 eV": 0.62}, "shares_at_the_fermi_level_percent": {"Y 4d": 26, "Pd 4d": 19, "Zr 4d": 15, "Al 3p": 15, "the rest": 25}, "states_at_the_fermi_level_per_eV_per_atom_of_its_element": {"Y 4d": 0.75, "Zr 4d": 0.9, "Pd 4d": 0.23, "Al 3p": 0.44}}, "structure": {"cell": {"a": 10.098, "c": 3.602}, "sites": [["Y", "4g", 0.1758, 0.6758, 0], ["Zr", "2a", 0, 0, 0], ["Pd", "2c", 0, 0.5, 0.5], ["Pd", "8j", 0.0598, 0.2081, 0.5], ["Al", "4g", 0.3777, 0.8777, 0]], "relaxed_in": "r²SCAN", "starting_structure": "a calculated one from the Alexandria database"}, "ground_state": {"method": "r²SCAN", "program": "our DFT code", "energy_above_hull_meV_per_atom": 81, "magnetic_order": "none"}, "notes_on_the_results": {"notes": ["Within 1.5 eV of the Fermi level the density of states, per eV and atom and averaged over about 0.1 eV, is highest (0.80) at the upper end of that range. Within 1.5 eV of the Fermi level it is lowest (0.39) at −0.90 eV."]}, "run_times": {"this_property": ["Our DFT code, r²SCAN single point with density of states (20 atoms, 160 k-points, 882-point k-mesh for the density of states): 57 s on 16 vCPUs (Intel Xeon)."]}}